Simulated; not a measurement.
{"formula": "Cs3RbK4Br8", "space_group": "R-3m", "property": "relaxed structure and formation energy", "method": {"name": "r²SCAN+rVV10", "program": "dft"}, "notes": ["A learned potential took the relaxation's first steps, and DFT finished it. No distortion of lower symmetry was looked for, except any that an order of spins or orbitals brings, so the crystal may be unstable against one.", "The hull is built from a list of measured and predicted phases of these elements, in the same method. Most of those were relaxed by a learned potential and then loosely by DFT, which in a few left the potential's cell as it was.", "A label such as K1 counts that element's sites, in the structure's order.", "The formation energy is relative to bcc Cs, bcc Rb, bcc K and solid Br₂.", "Our list of phases has no other structure of this formula, so none was compared.", "The gap of a halide in r²SCAN+rVV10 is typically 25 to 35% too narrow, by our tests."], "caution": "Some of these results are doubtful; see the notes after them.", "structure": {"cell": {"a": 9.607, "c": 23.957}, "sites": [["Cs", "9d", 0.5, 0, 0.5], ["Rb", "3b", 0, 0, 0.5], ["K", "3a", 0, 0, 0], ["K", "9e", 0.5, 0, 0], ["Br", "6c", 0, 0, 0.2597], ["Br", "18h", 0.1631, 0.8369, 0.591]], "relaxed_in": "r²SCAN+rVV10", "before_relaxation": {"source": "a calculated one from the Alexandria database", "space_group": "R-3m", "cell": {"a": 9.874, "c": 24.271}, "sites": [["Cs", "9d", 0.5, 0, 0.5], ["Rb", "3b", 0, 0, 0.5], ["K", "3a", 0, 0, 0], ["K", "9e", 0.5, 0, 0], ["Br", "6c", 0, 0, 0.259], ["Br", "18h", 0.1637, 0.8363, 0.5901]]}}, "values": {"formation_energy_eV_per_atom": -1.984, "energy_above_hull_meV_per_atom": 27, "cohesive_energy_eV_per_atom": 3.15, "band_gap_eV": 4.86, "density_g_per_cm3": 3.33, "volume_Å3_per_atom": 39.89, "magnetic_order": "none", "dimensions_of_bonding": 3, "is_polar": false, "nearest_neighbours_Å": {"K–Br": 3.29, "Rb–Br": 3.48, "Cs–Br": 3.55}, "neighbours": {"Cs": "6 Br (4 at 3.55 and 2 at 3.56 Å) [CsBr₆ octahedron, angles 85 to 95°]", "Rb": "6 Br at 3.48 Å [RbBr₆ octahedron, angles 85 to 95°]", "K1": "6 Br at 3.36 Å [KBr₆ octahedron, angles 86 to 94°]", "K2": "6 Br at 3.29 Å [KBr₆ octahedron, angles 86 to 94°]", "Br1": "3 K at 3.29 Å and 3 Cs at 3.56 Å", "Br2": "3 K (2 at 3.29 and 1 at 3.36 Å), 1 Rb at 3.48 Å and 2 Cs at 3.55 Å"}, "lowest_mixture_of_other_formulas": [{"formula": "KBr", "space_group": "Fm-3m", "share_of_atoms": 0.5, "formation_energy_eV_per_atom": -1.979, "structure_is_from": "the Materials Project"}, {"formula": "CsBr", "space_group": "Pm-3m", "share_of_atoms": 0.375, "formation_energy_eV_per_atom": -2.06, "structure_is_from": "the Materials Project"}, {"formula": "RbBr", "space_group": "Pm-3m", "share_of_atoms": 0.125, "formation_energy_eV_per_atom": -1.985, "structure_is_from": "the Materials Project"}], "energy_above_that_mixture_meV_per_atom": 27}, "notes_on_the_results": {"notes": ["The RbBr in the mixture lies 3 meV per atom below its usual form, which is in space group Fm-3m (COD 9009737).", "No moments survive from a start with parallel spins.", "Whether the band gap is direct is left open, since the calculated cell is nearly 4 copies of a smaller one, whose bands it folds together."], "on_the_method": {"known_error": "On compounds with a large volume per atom in our tests, it missed measured formation enthalpies by 0.06 eV per atom and volumes by 1.7% on average. Its competing phases and elements may have used any of our builds. Put on one zero, their energies agreed within 0.13 meV per atom in nine of ten, but about one magnetic run in fifty ended in another state."}}, "run_times": {"relaxation_and_ground_state": ["The learned potential PET-MAD, first guess at the structure, which DFT may not use (16 atoms): 12 s on 4 vCPUs (AMD EPYC).", "r²SCAN+rVV10 single point (16 atoms, 16 k-points, spin-polarised): 21 s on 4 vCPUs (Intel Xeon).", "r²SCAN+rVV10 relaxation, 2 runs (16 atoms): 11 s (16 k-points, 5 steps) and 13 s (4×4×4 k-mesh, 2 steps) on 16 vCPUs.", "r²SCAN+rVV10 single point with band energies (16 atoms, 16 k-points, bands at 26 k-points): 7 s on 16 vCPUs (AMD EPYC).", "r²SCAN+rVV10 single point with band energies (16 atoms, 16 k-points, bands at 3 k-points): 9 s on 4 vCPUs (AMD EPYC).", "Together these used 11 vCPU-minutes."]}}